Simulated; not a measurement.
{"what": "The passage of one H atom through graphene with a six-atom hole (one ring) whose 6 rim atoms are replaced by N.", "series": ["Non-metal atoms through graphene with a six-atom hole (one ring) whose 6 rim atoms are replaced by N (the atom changes)", "H atoms through openings in graphene (the opening changes)"], "method": "Plane-wave PAW DFT in VASP 6.6.1, with Gaussian smearing of 0.05 eV, and a correction of the energy for the cell's dipole. Structures, and every value that names no other method, are from r²SCAN+rVV10 on a shifted 2×2 k-mesh, at its own lattice constant. Structures, paths and vibrations are on quicker settings (450 eV, coarser grids and softer datasets), and the values under energies are single points at 500 eV. At each minimum and top the next lower total moment was tried too. So was the next higher, if the free guest and the empty sheet have that much, if moments were opposed, or if the gap for turning a spin was under 1.2 eV. Where a low-lying state had two or more unpaired electrons on separate atoms, one start with those opposed was tried as well. The values of HSE06+D3(BJ), rev-vdW-DF2, RPBE+D3(0) are single points at those structures, from r²SCAN+rVV10's lowest spin state and any of another total within 0.4 eV, and not their own minima or saddles. D3 is added by the library dftd3, with no three-body term. Each value under energies includes the change that r²SCAN+rVV10 gave on a shifted 4×4 k-mesh. The periodic cell is neutral, with one guest, and the sheet free-standing, with no substrate or field. Spin is collinear, with no spin–orbit coupling. Energies are static, with no zero-point or thermal terms, except where they say so.", "search": "The learned potential PET-MAD-S 1.6 proposed the structures: it dropped the atom on up to ten spots of each face (or of one, where they're alike) and put it at 16 random places in the sheet, all within 3.4 Å of the defect's middle. The minima and tops given here were then relaxed in r²SCAN+rVV10, with every atom free and the cell fixed, by our own optimiser. A hop's images were roughly relaxed across it, each with a spring to its proposed place, and its saddle was then converged with no spring. A saddle's order was tested only in the guest's own vibrations. The atom was also dropped into the widest channel in r²SCAN+rVV10 itself, and straight over the potential's best landing if that lay within the sheet and no other drop had reached it. The path is the lowest over all those hops, which may be joined through copies by symmetry. Hops that looked far lower than the highest weren't climbed. No path was tried on which the atom stays behind in place of one of the sheet's, or carries one away, so a lower route may exist.", "lab_check": "This kind missed its only measured barrier: r²SCAN+rVV10 gives 4.2 eV for H through flat graphene, four times the 1.0 eV that one lab infers for it (Sun et al., arXiv:1912.09220), perhaps of another process. H's binding to graphene is within 3% of a value inferred from its lifetime on graphite, and Si's bond in graphene's vacancy within 4% of its imaged length. Six of seven observed sites or moments are right. The exception is H on h-BN, which is seen on B in a thin film, and here rests unbonded. Nothing is checked for the chalcogenides, or for a barrier at a defect.", "known_errors": "The search can miss a lower path or minimum. Two random cases that were searched again, harder and from another seed, gave the same within 1 meV, which is too few to say how often. The cell's size is still untested for atoms. The other functionals are at the main one's lattice constant, so part of their spread is strain. In graphene and h-BN, RPBE gains about 0.8 eV for each Å by which the sheet's bonds lengthen in all, which can be most of a low barrier, and rev-vdW-DF2 a third of that. ", "definitions": "A minimum counts if the guest has pulled none of the sheet's atoms from its place and lies within 4.2 Å of the defect's axis, or else only where no other was found. A landing is the lowest such one that an atom dropped from that side relaxed into, which can lie within the sheet, or any lower one on the paths at over 0.5 Å from the middle on that side, if the way from there has the same top. A barrier is the path's top over that landing, so it leaves out the energy to get away again afterwards. The binding energy is the free atom's and the empty sheet's, less that of the deepest minimum that counts, which needn't lie on the path. A height is over the sheet's middle plane, as that lies about the atom. ", "empty_sheet": {"cell": "C60N6", "lattice_constant_A": 2.456, "faces_are_alike": true, "widest_straight_channel_radius_to_the_nuclei_A": 2.84, "buckling_A": 0.0, "cell_moment_muB": 0, "about": "It was relaxed from the lowest form that an earlier search, in our DFT code, had found from starts near the plain cut. One whose atoms have hopped to other sites could be lower.", "largest_move_as_the_opening_relaxed_A": 0.07}, "free_atom_moment_muB": {"r²SCAN+rVV10": 1.0, "HSE06+D3(BJ)": 1.0, "rev-vdW-DF2": 1.0, "RPBE+D3(0)": 1.0}, "outcome": "From above the atom relaxes as far as it does from below, so no barrier was found on the way in. What holds it back is the depth of its minimum. Another drop stopped further out, at a height of 1.2 Å and 3.3 eV higher in r²SCAN+rVV10, and the hop in from there wasn't climbed. In r²SCAN+rVV10 the opening holds the atom 2.6 eV more tightly than the perfect sheet's face does, so getting away costs more than passing.", "energies": {"barrier_from_above_eV": {"r²SCAN+rVV10": 0.0}, "binding_energy_eV": {"r²SCAN+rVV10": 3.43, "HSE06+D3(BJ)": 3.35, "rev-vdW-DF2": 3.5, "RPBE+D3(0)": 3.27}, "deepest_minimum_over_half_a_molecule_of_H₂_eV": {"r²SCAN+rVV10": -1.1, "HSE06+D3(BJ)": -1.09, "rev-vdW-DF2": -1.08, "RPBE+D3(0)": -0.99}, "deepest_minimum_over_an_adatom_on_the_perfect_sheet_eV": {"r²SCAN+rVV10": -2.57, "HSE06+D3(BJ)": -2.58, "rev-vdW-DF2": -2.55, "RPBE+D3(0)": -2.44}}, "agreement": {"binding_energy": "The 4 functionals span 0.23 eV (7% of r²SCAN+rVV10's value), and agree on the sign."}, "landing_from_above": {"height_A": 0.0, "nearest_neighbours_A": {"N": [1.02]}, "moment_in_the_guest's_paw_sphere_muB": 0.0, "guest_bader_charge_e": 0.55, "largest_move_of_a_sheet_atom_A": 0.06, "cell_moment_muB": {"r²SCAN+rVV10": 0.9, "HSE06+D3(BJ)": 1.0, "rev-vdW-DF2": 0.0, "RPBE+D3(0)": 0.0}, "about_the_moments": "On the finer k-mesh r²SCAN+rVV10 gives the cell 0.7 μB, so these moments come partly from the coarser one."}, "held_in_the_widest_channel": {"about": "In r²SCAN+rVV10 on the quicker settings, with the atom held at the height at which that is narrowest, and all else roughly relaxed on a spring. It needn't be a minimum or a saddle.", "over_the_free_atom_eV": -0.04}, "structures": {"about": "Cartesian positions in Å, from r²SCAN+rVV10, of the guest and then of 24 of the sheet's atoms about its way.", "cell": [[14.737, 0.0, 0.0], [-7.368, 12.762, 0.0], [0.0, 0.0, 14.0]], "empty": ["C -1.17 3.50 0.00", "N 0.00 2.84 0.00", "C 2.45 -2.76 0.00", "N 2.46 -1.42 0.00", "N 2.46 1.42 0.00", "C 3.62 0.74 0.00", "C 1.17 3.50 0.00", "C 2.45 2.76 0.00", "C 3.62 -0.74 0.00", "C -4.90 -2.83 0.00", "C -3.67 -3.53 0.00", "C -4.89 -1.41 0.00", "C -4.89 1.41 0.00", "C -3.62 0.74 0.00", "C -1.22 -4.94 0.00", "C -2.45 -2.76 0.00", "C -1.17 -3.50 0.00", "C -3.62 -0.74 0.00", "N -2.46 -1.42 0.00", "N -2.46 1.42 0.00", "C -2.45 2.76 0.00", "C 1.22 -4.94 0.00", "N 0.00 -2.84 0.00", "C 1.17 -3.50 0.00"], "landing_from_above": ["H -1.60 -0.93 0.00", "C -1.16 3.50 0.00", "N 0.00 2.84 0.00", "C 2.45 -2.76 0.00", "N 2.46 -1.42 0.00", "N 2.46 1.42 0.00", "C 3.62 0.74 0.00", "C 1.17 3.50 0.00", "C 2.45 2.76 0.00", "C 3.62 -0.74 0.00", "C -4.90 -2.83 0.00", "C -3.66 -3.53 0.00", "C -4.89 -1.40 0.00", "C -4.90 1.42 0.00", "C -3.63 0.75 0.00", "C -1.22 -4.95 0.00", "C -2.43 -2.81 0.00", "C -1.17 -3.52 0.00", "C -3.65 -0.70 0.00", "N -2.48 -1.43 0.00", "N -2.46 1.41 0.00", "C -2.45 2.76 0.00", "C 1.22 -4.94 0.00", "N 0.00 -2.83 0.00", "C 1.16 -3.50 0.00"]}, "run_times": ["r²SCAN+rVV10 relaxations of the perfect sheet's unit in VASP, at eight lattice constants (2 atoms): 292 s on 8 vCPUs (AMD EPYC).", "r²SCAN+rVV10 relaxation in VASP, with any trials of other spin states, 6 runs (66 to 67 atoms): 354 to 5,721 s each on 16 vCPUs (AMD EPYC, Intel Xeon).", "a search for resting places and paths, by the learned potential PET-MAD-S 1.6 (67 atoms): 109 s on 8 vCPUs (AMD EPYC).", "r²SCAN+rVV10 relaxation of one image across its path, in VASP (67 atoms): 546 s on 16 vCPUs (AMD EPYC).", "single points in VASP, with any trials of other spin states, by r²SCAN+rVV10, rev-vdW-DF2, RPBE+D3(0), 2 runs (66 to 67 atoms): 1,938 to 6,336 s each on 16 vCPUs (Intel Xeon).", "single points in VASP, with any trials of other spin states, by r²SCAN+rVV10, HSE06+D3(BJ), 2 runs (66 to 67 atoms): 1,543 to 2,637 s each on 32 vCPUs (AMD EPYC).", "single points in VASP, with any trials of other spin states, by r²SCAN+rVV10, rev-vdW-DF2, RPBE+D3(0), 2 runs (1 to 2 atoms): 145 to 283 s each on 8 vCPUs (AMD EPYC, Intel Xeon).", "single points in VASP, with any trials of other spin states, by r²SCAN+rVV10, HSE06+D3(BJ), 2 runs (1 to 2 atoms): 103 to 165 s each on 8 vCPUs (AMD EPYC, Intel Xeon).", "single points in VASP, with any trials of other spin states, by r²SCAN+rVV10 (1 atoms): 94 s on 8 vCPUs (AMD EPYC).", "r²SCAN+rVV10 relaxation in VASP, with any trials of other spin states (2 atoms): 126 s on 8 vCPUs (AMD EPYC)."]}